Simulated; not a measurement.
{"formula": "Cs2AgBiCl6", "space_group": "Fm-3m", "property": "relaxed structure and ground state", "method": {"name": "RPBE", "program": "dft", "in_general": "The crystal is relaxed with density functional theory in a plane-wave PAW code, using RPBE, a GGA functional, with spin. DFT starts from a learned potential's guess (PET-MAD or PET-OMat) where that lies near the starting structure, and from the starting structure too where the guess goes far. A few collinear magnetic orders are tried wherever a moment survives, and the relaxation keeps the starting symmetry unless such an order lowers it. All this is at 0 K, for perfectly ordered crystals, without zero-point energy, spin–orbit coupling, a Hubbard U or long-range dispersion forces.", "caveats": ["Spin–orbit coupling, which is left out, may narrow this gap. In our tests on 266 insulators with bismuth, pooled over methods from PBE and r²SCAN to hybrids and G₀W₀, it took 0.45 eV off the gap in the median, and up to 1.7."]}, "values": {"volume_Å3_per_atom": 35.83, "density_g_per_cm3": 3.69, "formation_energy_eV_per_atom": -1.339, "band_gap_eV": 2.1, "least_direct_gap_eV": 2.88, "magnetic_order": "none"}, "structure": {"cell": {"a": 11.275}, "sites": [["Cs", "8c", 0.25, 0.25, 0.25], ["Ag", "4a", 0, 0, 0], ["Bi", "4b", 0.5, 0.5, 0.5], ["Cl", "24e", 0.2547, 0, 0]], "relaxed_in": "RPBE", "starting_structure": "a measured one from the Crystallography Open Database", "before_relaxation": {"space_group": "Fm-3m", "cell": {"a": 10.793}, "sites": [["Cs", "8c", 0.25, 0.25, 0.25], ["Ag", "4a", 0, 0, 0], ["Bi", "4b", 0.5, 0.5, 0.5], ["Cl", "24e", 0.2522, 0, 0]]}}, "measured": ["Measured at an unlisted temperature: a = 10.793 Å (Gao et al., RSC Advances, 2024; COD 7249637). The relaxed volume is 14.0% larger. In the measured cell, the relaxed fractional coordinates put every atom within 0.03 Å of its measured place."], "notes_on_the_results": {"notes": ["Relaxed Cs₂AgBiCl₆: space group Fm-3m, 10 atoms in the primitive cell, 35.83 Å³ per atom, 3.69 g/cm³", "Neighbours: Cs has 12 Cl at 3.99 Å [CsCl₁₂ cuboctahedron]. Ag has 6 Cl at 2.87 Å [AgCl₆ octahedron]. Bi has 6 Cl at 2.77 Å [BiCl₆ octahedron]. Cl has 1 Bi at 2.77 Å, 1 Ag at 2.87 Å (Bi–Cl–Ag 180°) and 4 Cs at 3.99 Å.", "Formation energy: −1.339 eV per atom, from bcc Cs (space group Im-3m), fcc Ag (space group Fm-3m), rhombohedral Bi (space group R-3m) and Cl₂ molecules.", "Magnetism: no moments survive from a start with parallel spins.", "Band gap (RPBE): 2.10 eV, indirect, from X to L. The least direct gap is 2.88 eV, at a point near k = (0.72, 0.52, 0.25). Spin–orbit coupling, which is left out, may narrow this gap. In our tests on 266 insulators with bismuth, pooled over methods from PBE and r²SCAN to hybrids and G₀W₀, it took 0.45 eV off the gap in the median, and up to 1.7. Here k is in the reciprocal axes of the conventional cell."]}, "run_times": {"this_calculation": ["RPBE single point (10 atoms, 3×3×3 k-mesh, spin-polarised): 3 s on 4 vCPUs (AMD EPYC).", "RPBE relaxation, 3 runs (10 atoms): from 3 s (3×3×3 k-mesh, 2 steps) to 9 s (3×3×3 k-mesh, 6 steps) on 4 vCPUs (AMD EPYC), summing to 17 s.", "RPBE single point with band energies, 4 runs (10 atoms, 3×3×3 k-mesh): from 3 s to 6 s (both of those: bands at 15 k-points) on 4 vCPUs, summing to 17 s.", "Together these used 2.5 vCPU-minutes."]}}